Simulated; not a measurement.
{"formula": "MgHgS2", "space_group": "P3m1", "property": "relaxed structure and formation energy", "method": {"name": "r²SCAN", "program": "dft", "known_error": "On compounds other than oxides and halides in our tests, it missed measured formation enthalpies by 0.06 eV per atom and volumes by 1.6% on average. Its competing phases and elements may have used any of our builds. Put on one zero, their energies agreed within 0.13 meV per atom in nine of ten, but about one magnetic run in fifty ended in another state."}, "notes": ["A learned potential took the relaxation's first steps, and DFT finished it. No distortion of lower symmetry was looked for, except any that an order of spins or orbitals brings, so the crystal may be unstable against one.", "The values with spin–orbit coupling rest on a further run, with no atom moved. All the others leave it out.", "The hull is built from a list of measured and predicted phases of these elements, in the same method. Most of those were relaxed by a learned potential and then loosely by DFT, which in a few left the potential's cell as it was.", "A label such as S1 counts that element's sites, in the structure's order.", "The formation energy is relative to hcp Mg, solid Hg and orthorhombic S₈.", "The gap in r²SCAN is typically 20 to 30% too narrow, by our tests."], "structure": {"cell": {"a": 3.884, "c": 6.627}, "sites": [["Mg", "1a", 0, 0, 0], ["Hg", "1b", "1/3", "2/3", 0.4736], ["S", "1b", "1/3", "2/3", 0.837], ["S", "1c", "2/3", "1/3", 0.257]], "relaxed_in": "r²SCAN", "before_relaxation": {"source": "a calculated one from the Alexandria database", "space_group": "P3m1", "cell": {"a": 3.927, "c": 6.651}, "sites": [["Mg", "1a", 0, 0, 0], ["Hg", "1b", "1/3", "2/3", 0.4734], ["S", "1b", "1/3", "2/3", 0.8408], ["S", "1c", "2/3", "1/3", 0.258]]}}, "values": {"formation_energy_eV_per_atom": -0.869, "energy_above_hull_meV_per_atom": 89, "cohesive_energy_eV_per_atom": 2.89, "band_gap_eV": 1.26, "gap_is_direct": true, "least_direct_gap_eV": 1.26, "density_g_per_cm3": 5.54, "volume_Å3_per_atom": 21.64, "magnetic_order": "none", "formation_energy_with_spin_orbit_eV_per_atom": -0.874, "band_gap_with_spin_orbit_eV": 1.24, "least_direct_gap_with_spin_orbit_eV": 1.24, "dimensions_of_bonding": 3, "is_polar": true, "nearest_neighbours_Å": {"Hg–S": 2.41, "Mg–S": 2.49}, "neighbours": {"Mg": "6 S (3 at 2.49 and 3 at 2.82 Å) [MgS₆ octahedron, uneven bonds, angles 84 to 103°]", "Hg": "4 S (1 at 2.41 and 3 at 2.66 Å) [HgS₄, with angles of 94 and 123°]", "S1": "1 Hg at 2.41 Å and 3 Mg at 2.49 Å", "S2": "3 Hg at 2.66 Å and 3 Mg at 2.82 Å"}, "shortest_distances_of_other_pairs_Å": {"Mg–Hg": 3.86, "Mg–Mg": 3.88, "Hg–Hg": 3.88}, "lowest_mixture_of_other_formulas": [{"formula": "HgS", "space_group": "P3_221", "share_of_atoms": 0.5, "formation_energy_eV_per_atom": -0.24, "structure_is_from": "the Materials Project"}, {"formula": "MgS", "space_group": "Fm-3m", "share_of_atoms": 0.5, "formation_energy_eV_per_atom": -1.677, "structure_is_from": "the Materials Project"}], "energy_above_that_mixture_meV_per_atom": 89}, "notes_on_the_results": {"notes": ["Through its 6 S, Mg shares edges with 6 Mg and 3 Hg, and corners with 6 Hg. Through its 4 S, Hg shares edges with 3 Mg, and corners with 6 Mg and 6 Hg (Hg–S–Hg 94°).", "Another structure of this formula, one from Alexandria in space group Pna2_1, lies 54 meV per atom below the crystal. That structure has a formation energy of −0.924 eV per atom and 24.4 Å³ per atom, and is listed with 16 atoms in its primitive cell. On its own mesh of k-points, that structure's gap is 1.8 eV in r²SCAN.", "No moments survive from a start with parallel spins.", "The band gap is direct, at Γ."]}, "run_times": {"relaxation_and_ground_state": ["The learned potential PET-MAD, first guess at the structure, which DFT may not use (4 atoms): 11 s on 4 vCPUs (Intel Xeon).", "r²SCAN single point, 3 runs (4 atoms): from 5 s (75 k-points) to 9 s (450 k-points) on 4 vCPUs (Intel Xeon), summing to 20 s.", "r²SCAN relaxation (4 atoms, 144 k-points, 5 steps): 6 s on 4 vCPUs (Intel Xeon).", "r²SCAN single point with band energies, 2 runs (4 atoms, 144 k-points): 4 s (bands at 3 k-points) and 11 s (bands at 99 k-points) on 4 vCPUs (Intel Xeon).", "r²SCAN+SOC single point with band energies (4 atoms, 75 k-points, bands at 8 k-points): 9 s on 4 vCPUs (Intel Xeon).", "Together these used 4.1 vCPU-minutes."]}}